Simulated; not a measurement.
{"formula": "Ca2GeSiN4", "space_group": "I-4", "property": "point defect", "of": {"defect": "P on Si's site"}, "method": {"name": "DD-RSH-CAM supercell at one k-point, with the atoms held where r²SCAN left them after a search in PBEsol, and corrected for its size", "program": "VASP 6.6.1, with our DFT code for the band gap and the permittivities, and pydefect 0.10.1 for the correction", "known_error": "Seventeen donors' levels were 0.19 eV from measured ones on average, but the six deeper than 0.1 eV were 0.4 off and the worst 1.7."}, "notes": ["Charges from +1 to −3 were calculated, in a supercell of 64 atoms whose images lie 10.3 Å apart. There, at one mean-value k-point, away from Γ, VASP relaxed 14 defect structures with PBEsol, and then, with r²SCAN, the best at each charge that the defect held. A relaxation stops, often at its first step in the second functional, once it is predicted to gain under 4 meV more in the first or 8 meV in the second, and that gain is counted. One that runs out of steps may have up to 50 meV left. The size correction (after Kumagai and Oba) uses a static permittivity of 11 to 21 by axis.", "Only the nearest neighbours are listed, so longer bonds may be left out.", "The remaining notes are on the crystal's structure and ground state.", "The gap in r²SCAN is typically 20 to 30% too narrow, by our tests."], "caution": "Some of these results are doubtful; see the notes after them.", "structure": {"cell": {"a": 5.327, "c": 7.068}, "sites": [["Ca", "2a", 0, 0, 0], ["Ca", "2c", 0, 0.5, 0.25], ["Ge", "2b", 0, 0, 0.5], ["Si", "2d", 0, 0.5, 0.75], ["N", "8g", 0.1591, 0.2599, 0.6295]], "relaxed_in": "r²SCAN", "starting_structure": "a calculated one from the Open Quantum Materials Database"}, "values": {"host_band_gap_eV": 5.55, "stable_charges": [1, -1, -2, -3], "transition_levels": [{"charges": "+1/-1", "above_valence_band_eV": 4.3, "below_conduction_band_eV": 1.26}, {"charges": "-1/-2", "above_valence_band_eV": 5.25, "below_conduction_band_eV": 0.3}, {"charges": "-2/-3", "above_valence_band_eV": 5.42, "below_conduction_band_eV": 0.14}]}, "ground_state": {"method": "r²SCAN", "program": "our DFT code", "energy_above_hull_meV_per_atom": 16, "magnetic_order": "none"}, "notes_on_the_results": {"notes": ["VASP then ran DD-RSH-CAM on six of the defect's structures and on the perfect cell, with the atoms held. Those are the states that were stable in r²SCAN or might become so, and the hybrid hasn't tested any other charge. The valence-band top is the perfect cell's highest level, moved by r²SCAN's step from its k-point to the true top, and the gap of 5.6 eV is DD-RSH-CAM's by our DFT code. DD-RSH-CAM's share of exact exchange falls from 100% at short range to 20% at long range, which is the inverse of the crystal's electronic permittivity, and is half way between at 0.3 Å.", "As the Fermi level rises through the gap, the defect's charge goes from +1 to −1, then −2, then −3. (+1/−1) lies 4.30 eV above the valence-band top and 1.26 eV below the conduction-band bottom. It takes more than one electron at once (negative U), and there the charge 0 lies 0.39 eV higher. (−1/−2) lies 5.25 eV above the valence-band top and 0.30 eV below the conduction-band bottom. (−2/−3) lies 5.42 eV above the valence-band top and 0.14 eV below the conduction-band bottom.", "Counting from the valence-band top, the study from r²SCAN's energies, in HSE06's gap of 5.0 eV, has (+1/0) at 3.64 eV; (0/−1) at 3.80 eV; (−1/−2) at 4.60 eV; (−2/−3) at 4.88 eV. That puts (+1/0) 1.37 eV, (0/−1) 1.21 eV, (−1/−2) 0.41 eV and (−2/−3) 0.12 eV below HSE06's conduction-band bottom. That study's energy at a charge of 0 isn't plain r²SCAN's, whose self-interaction tends to spread a carrier. The trapped electron's energy is taken from its orbital, as calculated in the same structure without that carrier. Not all of that study's levels are settled.", "At a charge of +1, it has 4 N at 1.66 Å, where Si had 4 N at 1.76 Å. At a charge of −1, it has 4 N at 1.59 to 1.71 Å, where Si had 4 N at 1.76 Å. At a charge of −2, with one unpaired electron and 78% of the atoms' spin on one Ge and two N, it has 4 N at 1.61 to 1.71 Å, where Si had 4 N at 1.76 Å. At a charge of −3, it has 3 N at 1.65 to 1.75 Å, where Si had 4 N at 1.76 Å (of which 1 N is now 2.79 Å away), and lies 0.4 Å off the site, and 2 N atoms have moved 0.7 to 0.8 Å off their sites.", "At a charge of −1, DD-RSH-CAM leaves a force of 0.8 eV/Å, net of any in the perfect cell, on an atom, so that state might gain up to some tenths of an eV by relaxing. With self-interaction taken out, the study in r²SCAN traps an electron 1.37 eV from the conduction-band bottom, at a charge of 0. Methods can differ by half an eV or more on such a carrier, even on one structure.", "That near the conduction-band bottom, and at so high a charge, (−2/−3) may not lie in the gap at all, given the error of the correction for the cell's size.", "The charge −2 is stable by only 0.08 eV, which is within this method's error, so it may not be stable at all. In the study in r²SCAN, the last electron at a charge of −2 and −3 is bound hardly more deeply, if at all, than one that traps itself in the perfect crystal, which gains 0.82 eV with its self-interaction avoided. So it may belong or pass to the host, and those charges may not be stable.", "The remaining notes are on the crystal's structure and ground state.", "The crystal lies 16 meV per atom above another structure of this formula, one from our own calculations in space group Pc."]}, "run_times": {"this_property": ["Our DFT code, r²SCAN DFPT permittivity and Born charges with their ground state (8 atoms, 108 k-points, further k-points of its own for the field's response): 11 s on 4 vCPUs (AMD EPYC).", "Our DFT code, RPA@r²SCAN dielectric matrix at one q-point with its ground state (8 atoms, 4 k-points, 900 empty bands, 150 eV screening cutoff): 16 s on 16 vCPUs (AMD EPYC).", "Our DFT code, DD-RSH-CAM single point (8 atoms, 4×4×4 k-mesh): 15 s on 16 vCPUs (AMD EPYC).", "Our DFT code, DD-RSH-CAM's screened stand-in single point with band energies (8 atoms, 4×4×4 k-mesh, bands at 2 k-points): 26 s on 16 vCPUs (AMD EPYC).", "Our DFT code, r²SCAN single point (8 atoms, 108 k-points): 5 s on 4 vCPUs (AMD EPYC).", "Our DFT code, HSE06 single point with band energies (8 atoms, 4×4×4 k-mesh, bands at 2 k-points): 15 s on 16 vCPUs (AMD EPYC).", "Our DFT code, r²SCAN single point with band energies (8 atoms, 6×6×6 k-mesh, bands at 4 k-points): 7 s on 4 vCPUs (AMD EPYC).", "Our DFT code, r²SCAN DFPT Γ-point phonons, permittivity and Born charges with their ground state (8 atoms, 108 k-points, further k-points of its own for the field's response): 13 s on 16 vCPUs (AMD EPYC).", "pydefect, finite-size charge corrections, 25 runs: 2 s each on 4 vCPUs, summing to 50 s.", "Its runs, timed or not, include those on the perfect crystal, and the semilocal search for the defect's structures."]}}